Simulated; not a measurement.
{"series": "XPS shifts: perfect cells of amorphous In–Ga–Zn oxides with In:Zn = 1:1", "what_changes": "Ga's share of the cations, and the rate of cooling where the members' names differ in it", "about": "These values are gathered from the members' own records, and the series may have further members that aren't given here. A pair of members is compared in the methods that have both. The methods disagree on it if two put it in opposite orders, each by more than any stated margin, and it's otherwise too close to tell if one is within that margin. Signs are counted likewise. A percentage is null where the mean size is within the margin. Agreement between methods doesn't show that they're right.", "quantities": [{"quantity": "the standard deviation over a film of the In 3d shift of an atom drawn at random, with the hole, in eV", "methods_and_checks": ["Plane-wave PAW DFT in VASP 6.6.1, with the potentials In_d, Ga_d_GW, Zn, O and H, at 450 eV, in a periodic amorphous cell of about 72 metal atoms, made self-consistent at the one k-point (¼, ¼, ¼). Each run begins with a rough one in PBEsol, which in a charged cell gives a BRMIX warning, as it starts from neutral atoms. Every run is a single point at a structure that r²SCAN relaxed in our DFT code, in a cell that a learned potential had quenched. r²SCAN and LAK are meta-GGAs, and HSE06 is a screened hybrid. A shift is a core electron's binding energy, as XPS sees it, less its element's mean in the perfect cell. An initial-state shift has no hole, and is that of the depth of r²SCAN's 1s level, for the metals too. A shift with the hole comes from the cost in total energy of taking an electron from one atom's O 1s, In 3d, Ga 2p or Zn 2p shell and out of the cell, while the valence electrons relax, without spin, and the atoms and the other core electrons are held. That cost less the 1s level's depth is set against its mean over eight O, or two atoms of that metal, drawn at random from the perfect cell, and the difference is added to the initial-state shift. So a cell's drawn atoms of one element have the same mean shift in every method, and the methods' agreement on the metals is partly by construction. The crystals were relaxed in r²SCAN in VASP, and then run likewise. In, Ga and Zn count as bonded to O within 2.65, 2.35 and 2.5 Å, and to H within 2.45, 2.2 and 2.25, and H to O within 1.3. An initial-state shift can have the wrong sign beside a defect: in our first 450 or so defects, r²SCAN's hole added 0.4 to 1.0 eV at a hydroxyl, and took 0.3 to 1.0 eV from a metal with trapped electrons, 0.2 ± 0.1 from a hydride's metal and 0.1 ± 0.2 from an O beside a vacancy. Beside a charged defect that was alone, with no free carriers, the shifts would be roughly 0.2 eV higher for each positive charge and lower for each negative one, which can be 100% of them, and that isn't added. The few drawn atoms leave the zero of the shifts with a hole unsure by about 0.04 eV, or 8% of a shift of 0.5 eV. In five defects' cells, a cutoff of 600 eV or four k-points moved r²SCAN's shifts by at most 0.01 eV, or 2% of their mean size. Between gases, such shifts were within about 5% of those of PySCF with all electrons, though each metal had only two or three gases. No larger cell was tried, and no second code has repeated a film. Against hydroxyls' measured O 1s shifts in eight crystalline hydroxides and oxyhydroxides, r²SCAN's were 14% (0.16 eV) off on average, mostly too small, which passes our bar of 25%. LAK's and HSE06's were 12% off. In amorphous InGaZnO₄, ZnGa₂O₄ and ZnAl₂O₄, seven separations of O 1s from a metal's line, less the same in that metal's own oxide, were 92% (0.23 eV) off in r²SCAN, which misses that bar, though the sources themselves scatter by 0.1 to 0.3 eV. The shifts of metal–metal bonds in GaSe and InSe had the right sign and were 33% too small, but are too few for a test. No shift at a vacancy or a hydride was checked. The methods share their atoms, so they can agree on a difference that is only the sample's scatter."], "members": [{"member": "In:Ga:Zn = 1:0:1, cooled at 10 K/ps", "note": "Over 14 values, with a standard error of about 0.06.", "r²SCAN": 0.3, "LAK": 0.31, "HSE06": 0.31}, {"member": "In:Ga:Zn = 2:1:2, cooled at 10 K/ps", "note": "Over 14 values, with a standard error of about 0.05.", "r²SCAN": 0.24, "LAK": 0.24, "HSE06": 0.25}, {"member": "In:Ga:Zn = 1:1:1, cooled at 10 K/ps", "note": "Over 16 values, with a standard error of about 0.05.", "r²SCAN": 0.29, "LAK": 0.31, "HSE06": 0.31}, {"member": "In:Ga:Zn = 1:2:1, cooled at 10 K/ps", "note": "Over 16 values, with a standard error of about 0.06.", "r²SCAN": 0.34, "LAK": 0.36, "HSE06": 0.36}, {"member": "In:Ga:Zn = 1:4:1, cooled at 10 K/ps", "note": "Over 16 values, with a standard error of about 0.06.", "r²SCAN": 0.33, "LAK": 0.33, "HSE06": 0.34}], "agreement": {"margin": 0.09, "all methods": {"on_each_member's_sign": {"agree": 5, "disagree": 0}, "on_each_pair's_order": {"agree": 1, "disagree": 0, "too_close_to_tell": 9}}, "LAK against r²SCAN": {"on_each_member's_sign": {"agree": 5, "disagree": 0}, "on_each_pair's_order": {"agree": 1, "disagree": 0, "too_close_to_tell": 9}, "mean_difference": 0.01, "mean_absolute_difference_as_percent_of_the_mean_size": 3.3, "mean_absolute_difference_in_changes_between_members_as_percent_of_their_mean_size": null}, "HSE06 against r²SCAN": {"on_each_member's_sign": {"agree": 5, "disagree": 0}, "on_each_pair's_order": {"agree": 1, "disagree": 0, "too_close_to_tell": 9}, "mean_difference": 0.014, "mean_absolute_difference_as_percent_of_the_mean_size": 4.7, "mean_absolute_difference_in_changes_between_members_as_percent_of_their_mean_size": null}}}, {"quantity": "the standard deviation over a film of the O 1s shift of an atom drawn at random, with the hole, in eV", "methods_and_checks": ["Plane-wave PAW DFT in VASP 6.6.1, with the potentials In_d, Ga_d_GW, Zn, O and H, at 450 eV, in a periodic amorphous cell of about 72 metal atoms, made self-consistent at the one k-point (¼, ¼, ¼). Each run begins with a rough one in PBEsol, which in a charged cell gives a BRMIX warning, as it starts from neutral atoms. Every run is a single point at a structure that r²SCAN relaxed in our DFT code, in a cell that a learned potential had quenched. r²SCAN and LAK are meta-GGAs, and HSE06 is a screened hybrid. A shift is a core electron's binding energy, as XPS sees it, less its element's mean in the perfect cell. An initial-state shift has no hole, and is that of the depth of r²SCAN's 1s level, for the metals too. A shift with the hole comes from the cost in total energy of taking an electron from one atom's O 1s, In 3d, Ga 2p or Zn 2p shell and out of the cell, while the valence electrons relax, without spin, and the atoms and the other core electrons are held. That cost less the 1s level's depth is set against its mean over eight O, or two atoms of that metal, drawn at random from the perfect cell, and the difference is added to the initial-state shift. So a cell's drawn atoms of one element have the same mean shift in every method, and the methods' agreement on the metals is partly by construction. The crystals were relaxed in r²SCAN in VASP, and then run likewise. In, Ga and Zn count as bonded to O within 2.65, 2.35 and 2.5 Å, and to H within 2.45, 2.2 and 2.25, and H to O within 1.3. An initial-state shift can have the wrong sign beside a defect: in our first 450 or so defects, r²SCAN's hole added 0.4 to 1.0 eV at a hydroxyl, and took 0.3 to 1.0 eV from a metal with trapped electrons, 0.2 ± 0.1 from a hydride's metal and 0.1 ± 0.2 from an O beside a vacancy. Beside a charged defect that was alone, with no free carriers, the shifts would be roughly 0.2 eV higher for each positive charge and lower for each negative one, which can be 100% of them, and that isn't added. The few drawn atoms leave the zero of the shifts with a hole unsure by about 0.04 eV, or 8% of a shift of 0.5 eV. In five defects' cells, a cutoff of 600 eV or four k-points moved r²SCAN's shifts by at most 0.01 eV, or 2% of their mean size. Between gases, such shifts were within about 5% of those of PySCF with all electrons, though each metal had only two or three gases. No larger cell was tried, and no second code has repeated a film. Against hydroxyls' measured O 1s shifts in eight crystalline hydroxides and oxyhydroxides, r²SCAN's were 14% (0.16 eV) off on average, mostly too small, which passes our bar of 25%. LAK's and HSE06's were 12% off. In amorphous InGaZnO₄, ZnGa₂O₄ and ZnAl₂O₄, seven separations of O 1s from a metal's line, less the same in that metal's own oxide, were 92% (0.23 eV) off in r²SCAN, which misses that bar, though the sources themselves scatter by 0.1 to 0.3 eV. The shifts of metal–metal bonds in GaSe and InSe had the right sign and were 33% too small, but are too few for a test. No shift at a vacancy or a hydride was checked. The methods share their atoms, so they can agree on a difference that is only the sample's scatter."], "members": [{"member": "In:Ga:Zn = 1:0:1, cooled at 10 K/ps", "note": "Over 56 values, with a standard error of about 0.02.", "r²SCAN": 0.26, "LAK": 0.26, "HSE06": 0.27}, {"member": "In:Ga:Zn = 2:1:2, cooled at 10 K/ps", "note": "Over 56 values, with a standard error of about 0.04.", "r²SCAN": 0.39, "LAK": 0.39, "HSE06": 0.4}, {"member": "In:Ga:Zn = 1:1:1, cooled at 10 K/ps", "note": "Over 64 values, with a standard error of about 0.04.", "r²SCAN": 0.45, "LAK": 0.46, "HSE06": 0.47}, {"member": "In:Ga:Zn = 1:2:1, cooled at 10 K/ps", "note": "Over 64 values, with a standard error of about 0.04.", "r²SCAN": 0.43, "LAK": 0.43, "HSE06": 0.44}, {"member": "In:Ga:Zn = 1:4:1, cooled at 10 K/ps", "note": "Over 64 values, with a standard error of about 0.04.", "r²SCAN": 0.43, "LAK": 0.44, "HSE06": 0.44}], "agreement": {"margin": 0.06, "all methods": {"on_each_member's_sign": {"agree": 5, "disagree": 0}, "on_each_pair's_order": {"agree": 4, "disagree": 0, "too_close_to_tell": 6}}, "LAK against r²SCAN": {"on_each_member's_sign": {"agree": 5, "disagree": 0}, "on_each_pair's_order": {"agree": 4, "disagree": 0, "too_close_to_tell": 6}, "mean_difference": 0.004, "mean_absolute_difference_as_percent_of_the_mean_size": 1.0, "mean_absolute_difference_in_changes_between_members_as_percent_of_their_mean_size": 7.1}, "HSE06 against r²SCAN": {"on_each_member's_sign": {"agree": 5, "disagree": 0}, "on_each_pair's_order": {"agree": 4, "disagree": 0, "too_close_to_tell": 6}, "mean_difference": 0.012, "mean_absolute_difference_as_percent_of_the_mean_size": 3.1, "mean_absolute_difference_in_changes_between_members_as_percent_of_their_mean_size": 4.8}}}, {"quantity": "the standard deviation over a film of the Zn 2p shift of an atom drawn at random, with the hole, in eV", "methods_and_checks": ["Plane-wave PAW DFT in VASP 6.6.1, with the potentials In_d, Ga_d_GW, Zn, O and H, at 450 eV, in a periodic amorphous cell of about 72 metal atoms, made self-consistent at the one k-point (¼, ¼, ¼). Each run begins with a rough one in PBEsol, which in a charged cell gives a BRMIX warning, as it starts from neutral atoms. Every run is a single point at a structure that r²SCAN relaxed in our DFT code, in a cell that a learned potential had quenched. r²SCAN and LAK are meta-GGAs, and HSE06 is a screened hybrid. A shift is a core electron's binding energy, as XPS sees it, less its element's mean in the perfect cell. An initial-state shift has no hole, and is that of the depth of r²SCAN's 1s level, for the metals too. A shift with the hole comes from the cost in total energy of taking an electron from one atom's O 1s, In 3d, Ga 2p or Zn 2p shell and out of the cell, while the valence electrons relax, without spin, and the atoms and the other core electrons are held. That cost less the 1s level's depth is set against its mean over eight O, or two atoms of that metal, drawn at random from the perfect cell, and the difference is added to the initial-state shift. So a cell's drawn atoms of one element have the same mean shift in every method, and the methods' agreement on the metals is partly by construction. The crystals were relaxed in r²SCAN in VASP, and then run likewise. In, Ga and Zn count as bonded to O within 2.65, 2.35 and 2.5 Å, and to H within 2.45, 2.2 and 2.25, and H to O within 1.3. An initial-state shift can have the wrong sign beside a defect: in our first 450 or so defects, r²SCAN's hole added 0.4 to 1.0 eV at a hydroxyl, and took 0.3 to 1.0 eV from a metal with trapped electrons, 0.2 ± 0.1 from a hydride's metal and 0.1 ± 0.2 from an O beside a vacancy. Beside a charged defect that was alone, with no free carriers, the shifts would be roughly 0.2 eV higher for each positive charge and lower for each negative one, which can be 100% of them, and that isn't added. The few drawn atoms leave the zero of the shifts with a hole unsure by about 0.04 eV, or 8% of a shift of 0.5 eV. In five defects' cells, a cutoff of 600 eV or four k-points moved r²SCAN's shifts by at most 0.01 eV, or 2% of their mean size. Between gases, such shifts were within about 5% of those of PySCF with all electrons, though each metal had only two or three gases. No larger cell was tried, and no second code has repeated a film. Against hydroxyls' measured O 1s shifts in eight crystalline hydroxides and oxyhydroxides, r²SCAN's were 14% (0.16 eV) off on average, mostly too small, which passes our bar of 25%. LAK's and HSE06's were 12% off. In amorphous InGaZnO₄, ZnGa₂O₄ and ZnAl₂O₄, seven separations of O 1s from a metal's line, less the same in that metal's own oxide, were 92% (0.23 eV) off in r²SCAN, which misses that bar, though the sources themselves scatter by 0.1 to 0.3 eV. The shifts of metal–metal bonds in GaSe and InSe had the right sign and were 33% too small, but are too few for a test. No shift at a vacancy or a hydride was checked. The methods share their atoms, so they can agree on a difference that is only the sample's scatter."], "members": [{"member": "In:Ga:Zn = 1:0:1, cooled at 10 K/ps", "note": "Over 14 values, with a standard error of about 0.04.", "r²SCAN": 0.23, "LAK": 0.23, "HSE06": 0.23}, {"member": "In:Ga:Zn = 2:1:2, cooled at 10 K/ps", "note": "Over 14 values, with a standard error of about 0.04.", "r²SCAN": 0.21, "LAK": 0.22, "HSE06": 0.21}, {"member": "In:Ga:Zn = 1:1:1, cooled at 10 K/ps", "note": "Over 16 values, with a standard error of about 0.06.", "r²SCAN": 0.32, "LAK": 0.34, "HSE06": 0.33}, {"member": "In:Ga:Zn = 1:2:1, cooled at 10 K/ps", "note": "Over 16 values, with a standard error of about 0.05.", "r²SCAN": 0.28, "LAK": 0.29, "HSE06": 0.29}, {"member": "In:Ga:Zn = 1:4:1, cooled at 10 K/ps", "note": "Over 16 values, with a standard error of about 0.06.", "r²SCAN": 0.34, "LAK": 0.34, "HSE06": 0.34}], "agreement": {"margin": 0.09, "all methods": {"on_each_member's_sign": {"agree": 5, "disagree": 0}, "on_each_pair's_order": {"agree": 3, "disagree": 0, "too_close_to_tell": 7}}, "LAK against r²SCAN": {"on_each_member's_sign": {"agree": 5, "disagree": 0}, "on_each_pair's_order": {"agree": 3, "disagree": 0, "too_close_to_tell": 7}, "mean_difference": 0.008, "mean_absolute_difference_as_percent_of_the_mean_size": 2.9, "mean_absolute_difference_in_changes_between_members_as_percent_of_their_mean_size": null}, "HSE06 against r²SCAN": {"on_each_member's_sign": {"agree": 5, "disagree": 0}, "on_each_pair's_order": {"agree": 3, "disagree": 0, "too_close_to_tell": 7}, "mean_difference": 0.004, "mean_absolute_difference_as_percent_of_the_mean_size": 1.4, "mean_absolute_difference_in_changes_between_members_as_percent_of_their_mean_size": null}}}, {"quantity": "the mean over a film of the binding energy of O 1s less In 3d's, less the same in crystalline In₂O₃, in eV", "methods_and_checks": ["Plane-wave PAW DFT in VASP 6.6.1, with the potentials In_d, Ga_d_GW, Zn, O and H, at 450 eV, in a periodic amorphous cell of about 72 metal atoms, made self-consistent at the one k-point (¼, ¼, ¼). Each run begins with a rough one in PBEsol, which in a charged cell gives a BRMIX warning, as it starts from neutral atoms. Every run is a single point at a structure that r²SCAN relaxed in our DFT code, in a cell that a learned potential had quenched. r²SCAN and LAK are meta-GGAs, and HSE06 is a screened hybrid. A shift is a core electron's binding energy, as XPS sees it, less its element's mean in the perfect cell. An initial-state shift has no hole, and is that of the depth of r²SCAN's 1s level, for the metals too. A shift with the hole comes from the cost in total energy of taking an electron from one atom's O 1s, In 3d, Ga 2p or Zn 2p shell and out of the cell, while the valence electrons relax, without spin, and the atoms and the other core electrons are held. That cost less the 1s level's depth is set against its mean over eight O, or two atoms of that metal, drawn at random from the perfect cell, and the difference is added to the initial-state shift. So a cell's drawn atoms of one element have the same mean shift in every method, and the methods' agreement on the metals is partly by construction. The crystals were relaxed in r²SCAN in VASP, and then run likewise. In, Ga and Zn count as bonded to O within 2.65, 2.35 and 2.5 Å, and to H within 2.45, 2.2 and 2.25, and H to O within 1.3. An initial-state shift can have the wrong sign beside a defect: in our first 450 or so defects, r²SCAN's hole added 0.4 to 1.0 eV at a hydroxyl, and took 0.3 to 1.0 eV from a metal with trapped electrons, 0.2 ± 0.1 from a hydride's metal and 0.1 ± 0.2 from an O beside a vacancy. Beside a charged defect that was alone, with no free carriers, the shifts would be roughly 0.2 eV higher for each positive charge and lower for each negative one, which can be 100% of them, and that isn't added. The few drawn atoms leave the zero of the shifts with a hole unsure by about 0.04 eV, or 8% of a shift of 0.5 eV. In five defects' cells, a cutoff of 600 eV or four k-points moved r²SCAN's shifts by at most 0.01 eV, or 2% of their mean size. Between gases, such shifts were within about 5% of those of PySCF with all electrons, though each metal had only two or three gases. No larger cell was tried, and no second code has repeated a film. Against hydroxyls' measured O 1s shifts in eight crystalline hydroxides and oxyhydroxides, r²SCAN's were 14% (0.16 eV) off on average, mostly too small, which passes our bar of 25%. LAK's and HSE06's were 12% off. In amorphous InGaZnO₄, ZnGa₂O₄ and ZnAl₂O₄, seven separations of O 1s from a metal's line, less the same in that metal's own oxide, were 92% (0.23 eV) off in r²SCAN, which misses that bar, though the sources themselves scatter by 0.1 to 0.3 eV. The shifts of metal–metal bonds in GaSe and InSe had the right sign and were 33% too small, but are too few for a test. No shift at a vacancy or a hydride was checked. The methods share their atoms, so they can agree on a difference that is only the sample's scatter."], "members": [{"member": "In:Ga:Zn = 1:0:1, cooled at 10 K/ps", "note": "Over 7 values, with a standard error of about 0.02.", "r²SCAN": -0.05, "LAK": -0.07, "HSE06": -0.09}, {"member": "In:Ga:Zn = 2:1:2, cooled at 10 K/ps", "note": "Over 7 values, with a standard error of about 0.02.", "r²SCAN": 0.08, "LAK": 0.07, "HSE06": 0.03}, {"member": "In:Ga:Zn = 1:1:1, cooled at 10 K/ps", "note": "Over 8 values, with a standard error of about 0.03.", "r²SCAN": 0.14, "LAK": 0.14, "HSE06": 0.11}, {"member": "In:Ga:Zn = 1:2:1, cooled at 10 K/ps", "note": "Over 8 values, with a standard error of about 0.03.", "r²SCAN": 0.21, "LAK": 0.2, "HSE06": 0.18}, {"member": "In:Ga:Zn = 1:4:1, cooled at 10 K/ps", "note": "Over 8 values, with a standard error of about 0.02.", "r²SCAN": 0.25, "LAK": 0.26, "HSE06": 0.22}], "agreement": {"margin": 0.04, "all methods": {"on_each_member's_sign": {"agree": 4, "disagree": 0, "too_close_to_tell": 1}, "on_each_pair's_order": {"agree": 9, "disagree": 0, "too_close_to_tell": 1}}, "LAK against r²SCAN": {"on_each_member's_sign": {"agree": 5, "disagree": 0}, "on_each_pair's_order": {"agree": 9, "disagree": 0, "too_close_to_tell": 1}, "mean_difference": -0.006, "mean_absolute_difference_as_percent_of_the_mean_size": 6.8, "mean_absolute_difference_in_changes_between_members_as_percent_of_their_mean_size": 9.6}, "HSE06 against r²SCAN": {"on_each_member's_sign": {"agree": 4, "disagree": 0, "too_close_to_tell": 1}, "on_each_pair's_order": {"agree": 9, "disagree": 0, "too_close_to_tell": 1}, "mean_difference": -0.036, "mean_absolute_difference_as_percent_of_the_mean_size": 24.7, "mean_absolute_difference_in_changes_between_members_as_percent_of_their_mean_size": 6.8}}}, {"quantity": "the mean over a film of the binding energy of O 1s less Zn 2p's, less the same in crystalline ZnO, in eV", "methods_and_checks": ["Plane-wave PAW DFT in VASP 6.6.1, with the potentials In_d, Ga_d_GW, Zn, O and H, at 450 eV, in a periodic amorphous cell of about 72 metal atoms, made self-consistent at the one k-point (¼, ¼, ¼). Each run begins with a rough one in PBEsol, which in a charged cell gives a BRMIX warning, as it starts from neutral atoms. Every run is a single point at a structure that r²SCAN relaxed in our DFT code, in a cell that a learned potential had quenched. r²SCAN and LAK are meta-GGAs, and HSE06 is a screened hybrid. A shift is a core electron's binding energy, as XPS sees it, less its element's mean in the perfect cell. An initial-state shift has no hole, and is that of the depth of r²SCAN's 1s level, for the metals too. A shift with the hole comes from the cost in total energy of taking an electron from one atom's O 1s, In 3d, Ga 2p or Zn 2p shell and out of the cell, while the valence electrons relax, without spin, and the atoms and the other core electrons are held. That cost less the 1s level's depth is set against its mean over eight O, or two atoms of that metal, drawn at random from the perfect cell, and the difference is added to the initial-state shift. So a cell's drawn atoms of one element have the same mean shift in every method, and the methods' agreement on the metals is partly by construction. The crystals were relaxed in r²SCAN in VASP, and then run likewise. In, Ga and Zn count as bonded to O within 2.65, 2.35 and 2.5 Å, and to H within 2.45, 2.2 and 2.25, and H to O within 1.3. An initial-state shift can have the wrong sign beside a defect: in our first 450 or so defects, r²SCAN's hole added 0.4 to 1.0 eV at a hydroxyl, and took 0.3 to 1.0 eV from a metal with trapped electrons, 0.2 ± 0.1 from a hydride's metal and 0.1 ± 0.2 from an O beside a vacancy. Beside a charged defect that was alone, with no free carriers, the shifts would be roughly 0.2 eV higher for each positive charge and lower for each negative one, which can be 100% of them, and that isn't added. The few drawn atoms leave the zero of the shifts with a hole unsure by about 0.04 eV, or 8% of a shift of 0.5 eV. In five defects' cells, a cutoff of 600 eV or four k-points moved r²SCAN's shifts by at most 0.01 eV, or 2% of their mean size. Between gases, such shifts were within about 5% of those of PySCF with all electrons, though each metal had only two or three gases. No larger cell was tried, and no second code has repeated a film. Against hydroxyls' measured O 1s shifts in eight crystalline hydroxides and oxyhydroxides, r²SCAN's were 14% (0.16 eV) off on average, mostly too small, which passes our bar of 25%. LAK's and HSE06's were 12% off. In amorphous InGaZnO₄, ZnGa₂O₄ and ZnAl₂O₄, seven separations of O 1s from a metal's line, less the same in that metal's own oxide, were 92% (0.23 eV) off in r²SCAN, which misses that bar, though the sources themselves scatter by 0.1 to 0.3 eV. The shifts of metal–metal bonds in GaSe and InSe had the right sign and were 33% too small, but are too few for a test. No shift at a vacancy or a hydride was checked. The methods share their atoms, so they can agree on a difference that is only the sample's scatter."], "members": [{"member": "In:Ga:Zn = 1:0:1, cooled at 10 K/ps", "note": "Over 7 values, with a standard error of about 0.02.", "r²SCAN": -0.52, "LAK": -0.53, "HSE06": -0.49}, {"member": "In:Ga:Zn = 2:1:2, cooled at 10 K/ps", "note": "Over 7 values, with a standard error of about 0.02.", "r²SCAN": -0.4, "LAK": -0.4, "HSE06": -0.36}, {"member": "In:Ga:Zn = 1:1:1, cooled at 10 K/ps", "note": "Over 8 values, with a standard error of about 0.04.", "r²SCAN": -0.35, "LAK": -0.33, "HSE06": -0.31}, {"member": "In:Ga:Zn = 1:2:1, cooled at 10 K/ps", "note": "Over 8 values, with a standard error of about 0.02.", "r²SCAN": -0.27, "LAK": -0.24, "HSE06": -0.23}, {"member": "In:Ga:Zn = 1:4:1, cooled at 10 K/ps", "note": "Over 8 values, with a standard error of about 0.04.", "r²SCAN": -0.18, "LAK": -0.16, "HSE06": -0.14}], "agreement": {"margin": 0.05, "all methods": {"on_each_member's_sign": {"agree": 5, "disagree": 0}, "on_each_pair's_order": {"agree": 9, "disagree": 0, "too_close_to_tell": 1}}, "LAK against r²SCAN": {"on_each_member's_sign": {"agree": 5, "disagree": 0}, "on_each_pair's_order": {"agree": 9, "disagree": 0, "too_close_to_tell": 1}, "mean_difference": 0.012, "mean_absolute_difference_as_percent_of_the_mean_size": 4.7, "mean_absolute_difference_in_changes_between_members_as_percent_of_their_mean_size": 12.3}, "HSE06 against r²SCAN": {"on_each_member's_sign": {"agree": 5, "disagree": 0}, "on_each_pair's_order": {"agree": 9, "disagree": 0, "too_close_to_tell": 1}, "mean_difference": 0.038, "mean_absolute_difference_as_percent_of_the_mean_size": 11.0, "mean_absolute_difference_in_changes_between_members_as_percent_of_their_mean_size": 2.5}}}, {"quantity": "the standard deviation over a film of the Ga 2p shift of an atom drawn at random, with the hole, in eV", "methods_and_checks": ["Plane-wave PAW DFT in VASP 6.6.1, with the potentials In_d, Ga_d_GW, Zn, O and H, at 450 eV, in a periodic amorphous cell of about 72 metal atoms, made self-consistent at the one k-point (¼, ¼, ¼). Each run begins with a rough one in PBEsol, which in a charged cell gives a BRMIX warning, as it starts from neutral atoms. Every run is a single point at a structure that r²SCAN relaxed in our DFT code, in a cell that a learned potential had quenched. r²SCAN and LAK are meta-GGAs, and HSE06 is a screened hybrid. A shift is a core electron's binding energy, as XPS sees it, less its element's mean in the perfect cell. An initial-state shift has no hole, and is that of the depth of r²SCAN's 1s level, for the metals too. A shift with the hole comes from the cost in total energy of taking an electron from one atom's O 1s, In 3d, Ga 2p or Zn 2p shell and out of the cell, while the valence electrons relax, without spin, and the atoms and the other core electrons are held. That cost less the 1s level's depth is set against its mean over eight O, or two atoms of that metal, drawn at random from the perfect cell, and the difference is added to the initial-state shift. So a cell's drawn atoms of one element have the same mean shift in every method, and the methods' agreement on the metals is partly by construction. The crystals were relaxed in r²SCAN in VASP, and then run likewise. In, Ga and Zn count as bonded to O within 2.65, 2.35 and 2.5 Å, and to H within 2.45, 2.2 and 2.25, and H to O within 1.3. An initial-state shift can have the wrong sign beside a defect: in our first 450 or so defects, r²SCAN's hole added 0.4 to 1.0 eV at a hydroxyl, and took 0.3 to 1.0 eV from a metal with trapped electrons, 0.2 ± 0.1 from a hydride's metal and 0.1 ± 0.2 from an O beside a vacancy. Beside a charged defect that was alone, with no free carriers, the shifts would be roughly 0.2 eV higher for each positive charge and lower for each negative one, which can be 100% of them, and that isn't added. The few drawn atoms leave the zero of the shifts with a hole unsure by about 0.04 eV, or 8% of a shift of 0.5 eV. In five defects' cells, a cutoff of 600 eV or four k-points moved r²SCAN's shifts by at most 0.01 eV, or 2% of their mean size. Between gases, such shifts were within about 5% of those of PySCF with all electrons, though each metal had only two or three gases. No larger cell was tried, and no second code has repeated a film. Against hydroxyls' measured O 1s shifts in eight crystalline hydroxides and oxyhydroxides, r²SCAN's were 14% (0.16 eV) off on average, mostly too small, which passes our bar of 25%. LAK's and HSE06's were 12% off. In amorphous InGaZnO₄, ZnGa₂O₄ and ZnAl₂O₄, seven separations of O 1s from a metal's line, less the same in that metal's own oxide, were 92% (0.23 eV) off in r²SCAN, which misses that bar, though the sources themselves scatter by 0.1 to 0.3 eV. The shifts of metal–metal bonds in GaSe and InSe had the right sign and were 33% too small, but are too few for a test. No shift at a vacancy or a hydride was checked. The methods share their atoms, so they can agree on a difference that is only the sample's scatter."], "members": [{"member": "In:Ga:Zn = 2:1:2, cooled at 10 K/ps", "note": "Over 14 values, with a standard error of about 0.04.", "r²SCAN": 0.18, "LAK": 0.18, "HSE06": 0.2}, {"member": "In:Ga:Zn = 1:1:1, cooled at 10 K/ps", "note": "Over 16 values, with a standard error of about 0.05.", "r²SCAN": 0.25, "LAK": 0.26, "HSE06": 0.26}, {"member": "In:Ga:Zn = 1:2:1, cooled at 10 K/ps", "note": "Over 16 values, with a standard error of about 0.04.", "r²SCAN": 0.22, "LAK": 0.23, "HSE06": 0.22}, {"member": "In:Ga:Zn = 1:4:1, cooled at 10 K/ps", "note": "Over 16 values, with a standard error of about 0.03.", "r²SCAN": 0.19, "LAK": 0.19, "HSE06": 0.2}], "agreement": {"margin": 0.06, "all methods": {"on_each_member's_sign": {"agree": 4, "disagree": 0}, "on_each_pair's_order": {"agree": 0, "disagree": 0, "too_close_to_tell": 6}}, "LAK against r²SCAN": {"on_each_member's_sign": {"agree": 4, "disagree": 0}, "on_each_pair's_order": {"agree": 1, "disagree": 0, "too_close_to_tell": 5}, "mean_difference": 0.005, "mean_absolute_difference_as_percent_of_the_mean_size": 2.4, "mean_absolute_difference_in_changes_between_members_as_percent_of_their_mean_size": null}, "HSE06 against r²SCAN": {"on_each_member's_sign": {"agree": 4, "disagree": 0}, "on_each_pair's_order": {"agree": 0, "disagree": 0, "too_close_to_tell": 6}, "mean_difference": 0.01, "mean_absolute_difference_as_percent_of_the_mean_size": 4.8, "mean_absolute_difference_in_changes_between_members_as_percent_of_their_mean_size": null}}}, {"quantity": "the mean over a film of the binding energy of O 1s less Ga 2p's, less the same in crystalline β-Ga₂O₃, in eV", "methods_and_checks": ["Plane-wave PAW DFT in VASP 6.6.1, with the potentials In_d, Ga_d_GW, Zn, O and H, at 450 eV, in a periodic amorphous cell of about 72 metal atoms, made self-consistent at the one k-point (¼, ¼, ¼). Each run begins with a rough one in PBEsol, which in a charged cell gives a BRMIX warning, as it starts from neutral atoms. Every run is a single point at a structure that r²SCAN relaxed in our DFT code, in a cell that a learned potential had quenched. r²SCAN and LAK are meta-GGAs, and HSE06 is a screened hybrid. A shift is a core electron's binding energy, as XPS sees it, less its element's mean in the perfect cell. An initial-state shift has no hole, and is that of the depth of r²SCAN's 1s level, for the metals too. A shift with the hole comes from the cost in total energy of taking an electron from one atom's O 1s, In 3d, Ga 2p or Zn 2p shell and out of the cell, while the valence electrons relax, without spin, and the atoms and the other core electrons are held. That cost less the 1s level's depth is set against its mean over eight O, or two atoms of that metal, drawn at random from the perfect cell, and the difference is added to the initial-state shift. So a cell's drawn atoms of one element have the same mean shift in every method, and the methods' agreement on the metals is partly by construction. The crystals were relaxed in r²SCAN in VASP, and then run likewise. In, Ga and Zn count as bonded to O within 2.65, 2.35 and 2.5 Å, and to H within 2.45, 2.2 and 2.25, and H to O within 1.3. An initial-state shift can have the wrong sign beside a defect: in our first 450 or so defects, r²SCAN's hole added 0.4 to 1.0 eV at a hydroxyl, and took 0.3 to 1.0 eV from a metal with trapped electrons, 0.2 ± 0.1 from a hydride's metal and 0.1 ± 0.2 from an O beside a vacancy. Beside a charged defect that was alone, with no free carriers, the shifts would be roughly 0.2 eV higher for each positive charge and lower for each negative one, which can be 100% of them, and that isn't added. The few drawn atoms leave the zero of the shifts with a hole unsure by about 0.04 eV, or 8% of a shift of 0.5 eV. In five defects' cells, a cutoff of 600 eV or four k-points moved r²SCAN's shifts by at most 0.01 eV, or 2% of their mean size. Between gases, such shifts were within about 5% of those of PySCF with all electrons, though each metal had only two or three gases. No larger cell was tried, and no second code has repeated a film. Against hydroxyls' measured O 1s shifts in eight crystalline hydroxides and oxyhydroxides, r²SCAN's were 14% (0.16 eV) off on average, mostly too small, which passes our bar of 25%. LAK's and HSE06's were 12% off. In amorphous InGaZnO₄, ZnGa₂O₄ and ZnAl₂O₄, seven separations of O 1s from a metal's line, less the same in that metal's own oxide, were 92% (0.23 eV) off in r²SCAN, which misses that bar, though the sources themselves scatter by 0.1 to 0.3 eV. The shifts of metal–metal bonds in GaSe and InSe had the right sign and were 33% too small, but are too few for a test. No shift at a vacancy or a hydride was checked. The methods share their atoms, so they can agree on a difference that is only the sample's scatter."], "members": [{"member": "In:Ga:Zn = 2:1:2, cooled at 10 K/ps", "note": "Over 7 values, with a standard error of about 0.02.", "r²SCAN": -0.35, "LAK": -0.34, "HSE06": -0.35}, {"member": "In:Ga:Zn = 1:1:1, cooled at 10 K/ps", "note": "Over 8 values, with a standard error of about 0.03.", "r²SCAN": -0.25, "LAK": -0.24, "HSE06": -0.25}, {"member": "In:Ga:Zn = 1:2:1, cooled at 10 K/ps", "note": "Over 8 values, with a standard error of about 0.01.", "r²SCAN": -0.23, "LAK": -0.22, "HSE06": -0.24}, {"member": "In:Ga:Zn = 1:4:1, cooled at 10 K/ps", "note": "Over 8 values, with a standard error of about 0.02.", "r²SCAN": -0.17, "LAK": -0.15, "HSE06": -0.18}], "agreement": {"margin": 0.04, "all methods": {"on_each_member's_sign": {"agree": 4, "disagree": 0}, "on_each_pair's_order": {"agree": 5, "disagree": 0, "too_close_to_tell": 1}}, "LAK against r²SCAN": {"on_each_member's_sign": {"agree": 4, "disagree": 0}, "on_each_pair's_order": {"agree": 5, "disagree": 0, "too_close_to_tell": 1}, "mean_difference": 0.0125, "mean_absolute_difference_as_percent_of_the_mean_size": 5.0, "mean_absolute_difference_in_changes_between_members_as_percent_of_their_mean_size": 5.4}, "HSE06 against r²SCAN": {"on_each_member's_sign": {"agree": 4, "disagree": 0}, "on_each_pair's_order": {"agree": 5, "disagree": 0, "too_close_to_tell": 1}, "mean_difference": -0.005, "mean_absolute_difference_as_percent_of_the_mean_size": 2.0, "mean_absolute_difference_in_changes_between_members_as_percent_of_their_mean_size": 7.1}}}]}